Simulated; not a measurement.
{"formula": "Bi(SO3)F", "space_group": "P2_1/m", "property": "Seebeck coefficient against doping and temperature", "of": {"carriers": "holes"}, "method": {"name": "Boltzmann equation at a constant relaxation time, on HSE06's bands with spin–orbit coupling, as our own script fitted them to its levels and r²SCAN's", "program": "The DFT code and BoltzTraP2 26.3.1", "known_error": "In our only tests with gaps over 1 eV in r²SCAN, on three oxides and TiCoSb, whose gaps reach 2.2 eV, it fell short of all 14 measured coefficients, typically by a third."}, "notes": ["BoltzTraP2 interpolated the bands from 221 k-points that symmetry leaves distinct, and misses further points near the edges by about 1 meV.", "Each mass is that of one parabolic band with as many holes and the same conductivity or Seebeck coefficient.", "The values without an axis are for grains of all orientations side by side. In so low a symmetry the axes are the conductivity's principal ones, which are found anew at each doping and temperature.", "While one sign of carrier conducts, the coefficient depends on how the relaxation time changes with energy, and not on its length. The second set of values has scattering in proportion to the density of states, which in doped crystals missed measurements by more, nearly always falling short, and sometimes had the wrong sign.", "The highest power factor is sought among the dopings of 10¹⁷ to 10²¹ per cm³ that give the coefficient the carriers' own sign, and leave the Fermi level within 0.5 eV of the gap.", "Doping only moves the Fermi level in the static crystal's bands, which is crude at 10²¹ per cm³. Phonon drag and polarons are left out, and whether the crystal can be so doped or so heated isn't calculated.", "The remaining notes are on the crystal's structure and ground state.", "With spin–orbit coupling a gap in r²SCAN is usually too narrow, so it needn't be nearer the real one than the gap without."], "structure": {"cell": {"a": 4.555, "b": 7.05, "c": 6.488, "beta": 89.46}, "sites": [["Bi", "2e", 0.0908, 0.25, 0.1566], ["S", "2e", 0.8598, 0.25, 0.6674], ["O", "2e", 0.1033, 0.25, 0.5039], ["O", "4f", 0.0569, 0.5838, 0.1866], ["F", "2e", 0.6208, 0.25, 0.1953]], "relaxed_in": "r²SCAN", "starting_structure": "a calculated one, made by putting other elements into a structure from the Materials Project or the Crystallography Open Database and relaxing it with the learned potential PET-OMat"}, "values": {"net_doping_per_cm3": [1e+18, 1e+19, 1e+20, 1e+21], "seebeck_coefficient_microvolt_per_K": {"300 K": [652, 454, 260, 90], "600 K": [730, 532, 334, 144], "900 K": [768, 569, 371, 176]}, "seebeck_coefficient_with_scattering_by_density_of_states_microvolt_per_K": {"300 K": [596, 399, 211, 64], "600 K": [688, 490, 294, 114], "900 K": [734, 536, 338, 149]}, "seebeck_coefficient_by_axis_microvolt_per_K": {"best conducting": {"300 K": [655, 457, 263, 94], "600 K": [737, 538, 341, 153], "900 K": [778, 579, 381, 187]}, "second": {"300 K": [638, 441, 262, 75], "600 K": [712, 514, 315, 138], "900 K": [756, 558, 360, 162]}, "third": {"300 K": [657, 459, 249, 94], "600 K": [723, 525, 328, 116], "900 K": [740, 541, 342, 142]}}, "conductivity_over_relaxation_time_1e18_per_ohm_m_s": {"300 K": [0.014, 0.14, 1.4, 13], "600 K": [0.013, 0.13, 1.3, 12], "900 K": [0.012, 0.12, 1.1, 11]}, "conductivity_over_relaxation_time_by_axis_1e18_per_ohm_m_s": {"best conducting": {"300 K": [0.027, 0.27, 2.7, 25], "600 K": [0.025, 0.25, 2.5, 24], "900 K": [0.023, 0.23, 2.3, 22]}, "second": {"300 K": [0.0083, 0.083, 0.82, 7.5], "600 K": [0.007, 0.07, 0.69, 6.3], "900 K": [0.006, 0.06, 0.59, 5.4]}, "third": {"300 K": [0.0081, 0.082, 0.8, 7.0], "600 K": [0.007, 0.07, 0.69, 5.9], "900 K": [0.0056, 0.056, 0.55, 4.7]}}, "fermi_level_below_the_valence_band_top_eV": {"300 K": [-0.13, -0.07, -0.01, 0.1], "600 K": [-0.32, -0.2, -0.08, 0.08], "900 K": [-0.52, -0.35, -0.16, 0.04]}, "conductivity_mass_in_electron_masses": {"300 K": [2.0, 2.0, 2.0, 2.1], "600 K": [2.2, 2.2, 2.2, 2.4], "900 K": [2.4, 2.4, 2.5, 2.6]}, "seebeck_mass_in_electron_masses": {"300 K": [3.4, 3.4, 3.4, 3.2], "600 K": [3.1, 3.1, 3.1, 2.9], "900 K": [2.8, 2.8, 2.8, 2.6]}, "highest_power_factor_over_relaxation_time_1e10_W_per_m_K2_s": {"300 K": 13, "600 K": 26, "900 K": 33}, "doping_at_that_power_factor_per_cm3": {"300 K": 4e+20, "600 K": 7e+20, "900 K": 1e+21}, "seebeck_coefficient_at_that_power_factor_microvolt_per_K": {"300 K": 150, "600 K": 168, "900 K": 179}, "gap_of_these_bands_eV": 3.56}, "ground_state": {"method": "r²SCAN", "program": "dft", "energy_above_hull_meV_per_atom": 105, "magnetic_order": "none"}, "notes_on_the_results": {"notes": ["The bands are r²SCAN's, corrected by a fit to HSE06's own levels at 44 k-points. Near the edges the fit misses a point that is left out of it by about 1 meV, on average.", "The bands have a gap of 3.56 eV, against a gap of 2.77 eV in r²SCAN with spin–orbit coupling.", "Within 0.3 eV of their top, the valence bands have maxima at the zone-boundary point k = (0.5, 0.5, 0.5) (one valley, shared by 2 bands). Here k is in the reciprocal axes of the conventional cell. Valleys with a barrier of under 15 meV between them count as one.", "The remaining notes are on the crystal's structure and ground state.", "Without spin–orbit coupling, a wide gap in r²SCAN of an oxide of Bi is typically within about 10% of the measured edge of absorption."]}, "run_times": {"this_property": ["r²SCAN+SOC single point with band energies, 5 runs (12 atoms, 48 k-points): from 6 s (bands at 11 k-points) to 19 s (bands at 139 k-points) on 16 vCPUs (AMD EPYC), summing to 58 s.", "Gaussian-process model of a hybrid's correction to the bands, 3 runs: 1 to 2 s each on 4 vCPUs (AMD EPYC), summing to 4 s.", "HSE06+SOC single point with band energies, 2 runs (12 atoms, 24 k-points, light settings): 44 s (bands at 18 k-points) and 47 s (bands at 15 k-points) on 16 vCPUs (AMD EPYC).", "BoltzTraP2, band interpolation and Boltzmann transport (12 atoms, 6 bands, 221 irreducible k-points): 6 s on 4 vCPUs (AMD EPYC).", "BoltzTraP2, band interpolation and search for valleys (12 atoms, 6 bands, 221 irreducible k-points): 4 s on 4 vCPUs (AMD EPYC).", "Together these used 41 vCPU-minutes."]}}